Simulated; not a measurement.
{"formula": "Na2Cu2HfSe4", "space_group": "C2/m", "property": "orbital make-up of the electronic states", "method": {"name": "r²SCAN, with Löwdin's projections of the states", "program": "our DFT code", "known_error": "In our tests on 61 crystals, our DFT code and VASP agreed within 0.05 eV on a centre and 1 point on a share nine times in ten, but another choice of orbitals often changes a share by 10 to 60% of itself, and typically moves a centre by 0.1 eV, or by 0.3 for an early metal's d and 0.7 for a metal's p."}, "notes": ["Our DFT code projects the states on free atoms' orbitals, made orthogonal by Löwdin's method, and our own script averages over energy, so counts and shares are approximate.", "A shell's centre is the mean energy of the middle 80% of its filled states, over all its element's atoms, and its marks are the means around their 10% and 90% points. Its count includes its share of the bonds, so a formally empty shell has one too.", "Energies are from the valence-band top, and states are counted down to −12 eV, or −17 for Hf 5d and Se 4p. A shell may have gaps between its marks, so its centre is a mean and needn't be a level. Weight in a distant band can pull a mark far out, and the centre too.", "The shares of the highest filled and the lowest empty state are means over any states that are degenerate with them. Those within 0.3 eV can differ, since a flatter band nearby can outweigh that state.", "The rest of the states lies in shells that aren't named, such as most elements' outer s, or in no orbital, as between the atoms. Most metals' empty p shells aren't projected on, so their neighbours' counts and shares take in part of that weight.", "These states are calculated without spin–orbit coupling, which would split Hf 5d and Se 4p.", "The remaining notes are on the crystal's structure and ground state.", "r²SCAN puts Cu's and Ag's filled d levels too high, so such a compound's gap is typically 0.6 to 1.1 eV too narrow, and can close."], "values": {"filled_shells": {"Cu 3d": {"electrons_per_atom": 9.8, "centre_eV": -2.53, "lower_mark_eV": -4.1, "upper_mark_eV": -1.3}, "Hf 5d": {"electrons_per_atom": 2.7, "centre_eV": null, "lower_mark_eV": null, "upper_mark_eV": -1.7}, "Se 4p": {"electrons_per_atom": 4.9, "centre_eV": -3.76, "lower_mark_eV": -5.6, "upper_mark_eV": -1.2}}, "shares_within_0.3_eV_of_the_valence_band_top_percent": {"Se 4p": 58, "Cu 3d": 37, "Hf 5d": 3, "the rest": 2}, "shares_within_0.3_eV_of_the_conduction_band_bottom_percent": {"Hf 5d": 77, "Se 4p": 12, "Cu 3d": 3, "the rest": 9}, "shares_of_the_highest_filled_state_percent": {"Se 4p": 64, "Cu 3d": 35, "the rest": 1}, "shares_of_the_lowest_empty_state_percent": {"Hf 5d": 83, "Se 4p": 7, "Cu 3d": 2, "the rest": 8}}, "structure": {"cell": {"a": 14.226, "b": 3.863, "c": 7.375, "beta": 112.46}, "sites": [["Na", "4i", 0.1381, 0, 0.5659], ["Cu", "4i", 0.3152, 0, 0.0102], ["Hf", "2a", 0, 0, 0], ["Se", "4i", 0.203, 0, 0.2061], ["Se", "4i", 0.4886, 0, 0.2469]], "relaxed_in": "r²SCAN", "starting_structure": "a calculated one, made by putting other elements into a structure from the Materials Project or the Crystallography Open Database and relaxing it with the learned potential PET-OMat"}, "ground_state": {"method": "r²SCAN", "program": "our DFT code", "energy_above_hull_meV_per_atom": 16, "magnetic_order": "none"}, "notes_on_the_results": {"notes": ["Part of Hf 5d lies far down, among the s bands, which pull its lower mark down to −11.1 eV, and can pull its centre too, which comes out at −4.34 eV, so neither is given as a value."]}, "run_times": {"this_property": ["Our DFT code, r²SCAN single point with density of states (9 atoms, 500 k-points, 1,800-point k-mesh for the density of states): 33 s on 16 vCPUs (AMD EPYC)."]}}